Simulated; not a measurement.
{"formula": "Li2Fe3SbO8", "space_group": "P6_3mc", "property": "effective masses", "method": {"name": "r²SCAN+U without spin–orbit coupling or phonons, as the bare bands' conductivity masses, averaged over each edge's carriers at 300 K", "program": "The DFT code and BoltzTraP2 26.3.1"}, "notes": ["A carrier's mass is the harmonic mean over directions.", "The distance to the next band is the least at one k-point, among the states within 0.1 eV of the edge.", "The masses are averaged over magnetic domains.", "The moments are held in their order, which a real crystal may have lost at 300 K. Another order, even of nearly the same energy, can halve or double a heavy mass.", "Values are capped at 50 mₑ. A heavier mass is only rough, and the interpolation's noise can make it far too light.", "These masses can depend strongly on the U, and with the same U two codes differed by a quarter in one of our tests. Real carriers in such a crystal may hop as small polarons, which are left out.", "The remaining notes are on the crystal's structure and ground state.", "In our tests on oxides, the gap in r²SCAN with a U missed measured ones by 0.5 eV on average, and was about as often too wide as too narrow.", "r²SCAN+U can choose the wrong magnetic order, or give one to a crystal that really has none."], "caution": "Some of these results are doubtful; see the notes after them.", "values": {"electron_mass_mₑ": 3.9, "electron_masses_by_direction_mₑ": {"in the ab plane": 2.6, "along c": "over 50"}, "electron_density_of_states_mass_mₑ": 8.9, "effective_density_of_conduction_states_at_300_K_per_cm3": 6.6e+20, "distance_to_the_next_conduction_band_of_its_spin_eV": 0.0, "hole_mass_mₑ": 2.3, "hole_masses_by_direction_mₑ": {"in the ab plane": 1.6, "along c": 32}, "hole_density_of_states_mass_mₑ": 6.5, "effective_density_of_valence_states_at_300_K_per_cm3": 4.1e+20, "distance_to_the_next_valence_band_of_its_spin_eV": 0.0}, "structure": {"cell": {"a": 5.939, "c": 9.628}, "sites": [["Li", "2a", 0, 0, 0], ["Li", "2b", "1/3", "2/3", 0.0848], ["Fe", "6c", 0.1704, 0.8296, 0.7752], ["Sb", "2b", "1/3", "2/3", 0.5014], ["O", "2a", 0, 0, 0.187], ["O", "2b", "1/3", "2/3", 0.8831], ["O", "6c", 0.1681, 0.8319, 0.3939], ["O", "6c", 0.4813, 0.5187, 0.6412]], "relaxed_in": "r²SCAN+U (U = 2.5 eV on Fe)", "starting_structure": "a calculated one from the Materials Project"}, "ground_state": {"method": "r²SCAN+U", "program": "dft", "energy_above_hull_meV_per_atom": 16, "magnetic_order": "antiferromagnetic"}, "notes_on_the_results": {"notes": ["Electrons: 2.62 mₑ in the ab plane and 230 along c, with a harmonic mean of 3.91. Their density-of-states mass, with all bands and valleys, is 8.85 mₑ. At the edge's own wavevector, the next band of its spin lies 0.02 eV higher. Among the states within 0.1 eV of the edge, that vertical distance falls to zero.", "The magnetic cell is twice as large as the crystal's primitive cell. That folds the bands, so the next band can be the same one, brought from another wavevector.", "The remaining notes are on the crystal's structure and ground state.", "In its magnetic order, a distortion shifts atoms by up to 0.01 Å, which is averaged out in the structure that is given."], "on_the_method": {"known_error": "We have no test on magnets or on bands as narrow as its electrons', whose masses depend strongly on the functional and the U, and whose real carriers often hop as small polarons."}}, "run_times": {"this_property": ["r²SCAN+U single point with band energies, 8 runs (56 atoms, 72 k-points, spin-polarised): from 88 s (bands at 1 k-point) to 9.4 min (bands at 204 k-points) on 16 vCPUs (Intel Xeon), summing to 47 min.", "BoltzTraP2, band interpolation and Boltzmann transport (56 atoms, 24 bands, 318 irreducible k-points): 7 s on 4 vCPUs (AMD EPYC).", "Together these used 12 vCPU-hours."]}}